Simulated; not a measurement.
{"material": "YB₂ on Si(001)", "family": "metallic compounds on silicon and germanium", "design": {"semiconductor": "Si", "face": "(001)", "contact": "YB2"}, "name": "YB₂ on Si(001)", "semiconductor": "Si", "semiconductor_face": "(001)", "contact": "YB2", "contact_structure": "relaxed from COD 1510853", "contact_space_group": "P6/mmm", "spin": "none, so any magnetic order is left out", "terminating_element": null, "segregated_element": null, "method": "Periodic cells of alternating semiconductor and contact, each with two interfaces and its own orientation of the contact, which takes the strain. The learned potential PET-MAD chose each cell's endings and arrangement. Our DFT code then relaxed all but the semiconductor's middle in r²SCAN (PAW, 480 eV). A barrier joins r²SCAN's Fermi level to the bulk's HSE06 band edges through the electrostatic potential in that middle, with spin–orbit coupling in the valence edge. It and the interface energy are means of the cell's two interfaces. The interface energy is against the bulk semiconductor and the strained contact, whose strain energy is the learned potential's, at the chemical potentials given, which are in the middle of any range that is left free, and against the pure element for any added atoms. That with no reservoir has each cell at the potentials that favour it least, of those that the two crystals allow. A relaxation has settled once its forces are under 0.12 eV/Å and the next step promises under 0.03 eV, or once they are under 0.35 eV/Å and two steps have gained under 0.03 eV.", "check_against_measurements": {"summary": "This method failed its comparison with measurements on such contacts. Against published barriers of 12 compound contacts on Si and Ge, half of them sputtered nitrides and most with one reading, it was 0.30 eV off (root mean square). The difference between two contacts was 0.36 eV off, which is worse than the 0.26 eV of predicting none, and had the right sign in only 7 of 18 pairs that differ by 0.2 eV or more. Three of the nitrides, including the worst miss, had an amorphous layer at the interface, which the calculation lacks, but it fails without them too. SiGe and interface energies are unchecked. So these values are this method's, and aren't known to be a real contact's.", "properties": {}}, "notes": ["every interface is clean and at 0 K; the search lets the outer 3 to 4 Å of each crystal mix, which for a reactive metal can take up most or all of the contact, as that may be only 11 Å thick", "the search is short and can miss the lowest arrangement, and the barriers have no image lowering or band bending", "the k-mesh is shifted to leave out the zone's centre, so states at a band's very edge aren't sampled; a negative barrier means that the Fermi level lies in the band, and its size is rough", "VASP supplied the band edges' small steps from the k-mesh to the true extrema, and the spin–orbit shift"], "electron_barrier_eV": 0.56, "hole_barrier_eV": 0.56, "hse06_band_gap_eV": 1.12, "interface_energy_J_per_m2": 0.98, "interface_energy_with_no_reservoir_J_per_m2": 1.72, "values_are": "means over the cells", "cells_without_a_result": 0, "barrier_standard_error_eV": 0.1, "barrier_standard_error_is": "from the 0.14 eV by which such a contact's cells usually scatter", "chemical_potentials_against_the_elements_eV": {"Si": 0.0, "Y": -0.96, "B": -0.48}, "cells": [{"contact_face": "(10-10)", "contact_strains_percent": [3.4, -3.8], "area_angstrom2": 88.8, "formula": "B56Si105Y35", "electron_barrier_eV": 0.55, "hole_barrier_eV": 0.57, "interface_energy_J_per_m2": 0.92, "k_mesh": [4, 2, 1], "largest_force_eV_per_angstrom": 0.063, "relaxation_settled": true, "thickest_mixed_layer_angstrom": 0.0, "contact_atoms": 91, "contact_atoms_over_3.6_angstrom_from_the_semiconductors": 58, "structure_from_the_learned_potential": {"lattice_angstrom": [[-7.693, 0.0, 0.0], [-3.846, -11.539, 0.0], [2.454, 3.589, 37.349]], "species": ["Y", "Y", "Y", "Y", "Y", "Y", "Y", "B", "B", "B", "B", "B", "B", "B", "B", "B", "B", "B", "B", "B", "B", "Y", "Y", "Y", "Y", "Y", "Y", "Y", "Si", "Si", "Si", "Si", "Si", "Si", "Si", "Si", "Si", "Si", "Si", "Si", "Si", "Si", "Si", "Si", "Si", "Si", "Si", "Si", "Si", "Si", "Si", "Si", "Si", "Si", "Si", "Si", "Si", "Si", "Si", "Si", "Si", "Si", "Si", "Si", "Si", "Si", "Si", "Si", "Si", "Si", "Si", "Si", "Si", "Si", "Si", "Si", "Si", "Si", "Si", "Si", "Si", "Si", "Si", "Si", "Si", "Si", "Si", "Si", "Si", "Si", "Si", "Si", "Si", "Si", "Si", "Si", "Si", "Si", "Si", "Si", "Si", "Si", "Si", "Si", "Si", "Si", "Si", "Si", "Si", "Si", "Si", "Si", "Si", "Si", "Si", "Si", "Si", "Si", "Si", "Si", "Si", "Si", "Si", "Si", "Si", "Si", "Si", "Si", "Si", "Si", "Si", "Si", "Si", "Y", "Y", "Y", "Y", "Y", "Y", "Y", "B", "B", "B", "B", "B", "B", "B", "B", "B", "B", "B", "B", "B", "B", "Y", "Y", "Y", "Y", "Y", "Y", "Y", "B", "B", "B", "B", "B", "B", "B", "B", "B", "B", "B", "B", "B", "B", "Y", "Y", "Y", "Y", "Y", "Y", "Y", "B", "B", "B", "B", "B", "B", "B", "B", "B", "B", "B", "B", "B", "B"], "cartesian_positions_angstrom": [[-9.127, -7.027, -15.849], [-0.846, -2.108, -15.821], [-5.752, -0.436, -15.8], [-6.335, -5.373, -15.807], [-3.597, -3.75, -15.769], [-4.201, -8.678, -15.758], [-6.881, -10.305, -15.688], [-4.367, -11.193, -14.916], [-3.89, -6.232, -14.87], [-8.845, -4.556, -14.851], [-6.058, -2.925, -14.827], [-6.678, -7.82, -14.847], [-9.384, -9.468, -14.828], [-3.28, -1.286, -14.783], [-10.737, -10.301, -14.054], [-5.311, -7.025, -14.056], [-2.506, -5.391, -14.038], [-1.864, -0.47, -14.018], [-8.076, -8.609, -14.01], [-4.668, -2.112, -13.954], [-7.444, -3.735, -13.954], [-7.133, -1.273, -13.048], [-7.844, -6.152, -13.069], [-2.78, -7.789, -12.824], [-8.292, -11.113, -12.761], [-2.194, -2.902, -12.748], [-4.751, -5.022, -12.675], [-6.114, -8.694, -12.166], [-3.568, -10.316, -12.007], [-1.72, -0.033, -11.988], [-4.857, -2.373, -11.868], [-7.195, -3.758, -11.635], [-7.471, -5.923, -10.317], [-7.912, -1.827, -10.31], [-3.706, -6.477, -10.238], [-7.789, -10.151, -10.109], [-3.996, -1.138, -10.061], [-3.754, -8.971, -10.021], [-9.48, -5.843, -8.951], [-5.61, -5.838, -8.901], [-5.793, -9.609, -8.879], [-2.062, -1.915, -8.884], [-5.946, -1.821, -8.87], [-9.592, -9.575, -8.709], [-1.964, -3.891, -7.574], [-5.733, -3.836, -7.584], [-1.903, -0.003, -7.499], [-5.768, -7.701, -7.466], [-9.509, -7.642, -7.422], [-9.722, -11.522, -7.415], [-7.639, -7.688, -6.065], [-7.689, -3.854, -6.197], [-3.811, -7.693, -6.132], [-3.852, -3.848, -6.146], [-3.867, 0.004, -6.147], [-0.054, 0.001, -6.065], [-7.693, -5.77, -4.76], [-7.693, -1.923, -4.76], [-3.846, -5.77, -4.76], [-3.846, -1.923, -4.76], [-7.693, -9.616, -4.76], [-3.846, -9.616, -4.76], [-5.77, -9.616, -3.4], [-5.77, -5.77, -3.4], [-9.616, -9.616, -3.4], [-1.923, -5.77, -3.4], [-1.923, -1.923, -3.4], [-5.77, -1.923, -3.4], [-5.77, -7.693, -2.04], [-5.77, -3.846, -2.04], [-9.616, -7.693, -2.04], [-1.923, -3.846, -2.04], [-1.923, 0.0, -2.04], [-5.77, 0.0, -2.04], [0.0, 0.0, -0.68], [-3.846, -7.693, -0.68], [-3.846, 0.0, -0.68], [-7.693, -7.693, -0.68], [-7.693, -3.846, -0.68], [-3.846, -3.846, -0.68], [-3.846, -9.616, 0.68], [-3.846, -5.77, 0.68], [-7.693, -9.616, 0.68], [-7.693, -5.77, 0.68], [-7.693, -1.923, 0.68], [-3.846, -1.923, 0.68], [-5.77, -1.923, 2.04], [-9.616, -9.616, 2.04], [-1.923, -1.923, 2.04], [-5.77, -9.616, 2.04], [-5.77, -5.77, 2.04], [-1.923, -5.77, 2.04], [-5.77, 0.0, 3.4], [-9.616, -7.693, 3.4], [-1.923, 0.0, 3.4], [-5.77, -7.693, 3.4], [-5.77, -3.846, 3.4], [-1.923, -3.846, 3.4], [-3.846, -3.846, 4.76], [-3.846, 0.0, 4.76], [-7.693, -3.846, 4.76], [0.0, 0.0, 4.76], [-3.846, -7.693, 4.76], [-7.693, -7.693, 4.76], [-3.831, -1.932, 6.133], [-7.726, -9.609, 6.154], [-7.687, -1.927, 6.192], [-3.907, -9.617, 6.072], [-3.829, -5.772, 6.128], [-7.642, -5.768, 6.072], [-9.532, -5.762, 7.406], [-9.734, -9.62, 7.436], [-5.774, -5.766, 7.49], [-5.762, -9.606, 7.504], [-5.711, -1.921, 7.548], [-1.955, -1.946, 7.572], [-9.633, -7.671, 8.735], [-9.727, -11.5, 8.854], [-5.877, -11.509, 8.895], [-1.754, -3.938, 8.884], [-5.825, -7.676, 8.9], [-5.646, -3.879, 8.914], [-3.8, -7.081, 10.077], [-7.8, -10.734, 10.102], [-7.818, -8.259, 10.121], [-3.698, -4.542, 10.15], [-0.137, -0.029, 10.255], [-7.494, -4.112, 10.316], [-7.926, -2.009, 11.583], [-5.186, -0.245, 11.796], [-2.558, -3.341, 11.844], [-5.876, -9.579, 12.037], [-3.844, -8.422, 12.033], [-6.329, -6.768, 12.21], [-5.244, -2.872, 12.699], [-2.612, -0.743, 12.742], [-8.592, -9.108, 12.794], [-3.074, -5.915, 12.895], [-11.298, -10.953, 13.004], [-8.025, -4.361, 13.107], [-7.736, -1.853, 13.934], [-4.958, -0.133, 13.952], [-2.81, -3.457, 13.976], [-5.561, -5.076, 14.061], [-8.347, -6.713, 14.068], [-6.023, -9.999, 14.073], [-3.325, -8.394, 14.076], [-6.338, -1.005, 14.788], [-1.432, -2.628, 14.812], [-7.442, -10.839, 14.831], [-4.185, -4.281, 14.844], [-9.664, -7.557, 14.874], [-6.943, -5.908, 14.895], [-4.662, -9.242, 14.939], [-3.893, -1.793, 15.754], [-7.176, -8.364, 15.765], [-4.482, -6.74, 15.779], [-9.907, -10.047, 15.809], [-1.142, -0.173, 15.814], [-6.628, -3.441, 15.824], [-1.722, -5.101, 15.855], [-9.663, -7.578, 16.817], [-4.694, -9.222, 16.803], [-7.456, -10.856, 16.781], [-1.427, -2.616, 16.771], [-6.353, -0.988, 16.764], [-4.17, -4.268, 16.801], [-6.913, -5.934, 16.825], [-3.337, -8.388, 17.732], [-6.081, -10.038, 17.717], [-4.982, -0.154, 17.696], [-2.802, -3.442, 17.706], [-7.738, -1.797, 17.696], [-5.542, -5.103, 17.725], [-8.287, -6.751, 17.73], [-11.307, -10.861, 18.669], [-2.518, -0.97, 18.666], [-5.263, -2.621, 18.673], [-3.074, -5.926, 18.691], [-8.021, -4.275, 18.673], [-5.801, -7.572, 18.7], [-8.548, -9.216, 18.682], [-3.335, -8.391, 19.665], [-6.08, -10.045, 19.66], [-4.987, -0.152, 19.637], [-2.801, -3.445, 19.632], [-7.743, -1.791, 19.626], [-5.546, -5.101, 19.652], [-8.282, -6.744, 19.655], [-4.7, -9.215, 20.59], [-7.451, -10.875, 20.583], [-6.368, -0.96, 20.553], [-4.182, -4.277, 20.548], [-1.428, -2.629, 20.538], [-6.92, -5.92, 20.567], [-9.644, -7.573, 20.58]]}, "structure_relaxed_in_r2scan": {"lattice_angstrom": [[-7.693, 0.0, 0.0], [-3.846, -11.539, 0.0], [2.485, 3.565, 37.33]], "species": ["Y", "Y", "Y", "Y", "Y", "Y", "Y", "B", "B", "B", "B", "B", "B", "B", "B", "B", "B", "B", "B", "B", "B", "Y", "Y", "Y", "Y", "Y", "Y", "Y", "Si", "Si", "Si", "Si", "Si", "Si", "Si", "Si", "Si", "Si", "Si", "Si", "Si", "Si", "Si", "Si", "Si", "Si", "Si", "Si", "Si", "Si", "Si", "Si", "Si", "Si", "Si", "Si", "Si", "Si", "Si", "Si", "Si", "Si", "Si", "Si", "Si", "Si", "Si", "Si", "Si", "Si", "Si", "Si", "Si", "Si", "Si", "Si", "Si", "Si", "Si", "Si", "Si", "Si", "Si", "Si", "Si", "Si", "Si", "Si", "Si", "Si", "Si", "Si", "Si", "Si", "Si", "Si", "Si", "Si", "Si", "Si", "Si", "Si", "Si", "Si", "Si", "Si", "Si", "Si", "Si", "Si", "Si", "Si", "Si", "Si", "Si", "Si", "Si", "Si", "Si", "Si", "Si", "Si", "Si", "Si", "Si", "Si", "Si", "Si", "Si", "Si", "Si", "Si", "Si", "Y", "Y", "Y", "Y", "Y", "Y", "Y", "B", "B", "B", "B", "B", "B", "B", "B", "B", "B", "B", "B", "B", "B", "Y", "Y", "Y", "Y", "Y", "Y", "Y", "B", "B", "B", "B", "B", "B", "B", "B", "B", "B", "B", "B", "B", "B", "Y", "Y", "Y", "Y", "Y", "Y", "Y", "B", "B", "B", "B", "B", "B", "B", "B", "B", "B", "B", "B", "B", "B"], "cartesian_positions_angstrom": [[-9.147, -7.018, -15.836], [-0.867, -2.089, -15.824], [-5.774, -0.421, -15.798], [-6.362, -5.352, -15.812], [-3.622, -3.731, -15.774], [-4.215, -8.688, -15.734], [-6.893, -10.307, -15.688], [-4.372, -11.223, -14.95], [-3.906, -6.221, -14.888], [-8.856, -4.531, -14.884], [-6.08, -2.893, -14.853], [-6.701, -7.797, -14.862], [-9.397, -9.465, -14.856], [-3.306, -1.284, -14.804], [-10.728, -10.319, -14.073], [-5.345, -6.996, -14.068], [-2.517, -5.365, -14.063], [-1.889, -0.5, -14.084], [-8.11, -8.577, -14.029], [-4.711, -2.094, -13.976], [-7.463, -3.707, -13.984], [-7.184, -1.241, -13.041], [-7.884, -6.089, -13.048], [-2.737, -7.793, -12.811], [-8.353, -11.072, -12.77], [-2.196, -2.871, -12.721], [-4.677, -5.062, -12.643], [-6.223, -8.561, -12.11], [-3.744, -10.208, -12.098], [-1.833, 0.076, -12.123], [-4.89, -2.371, -11.888], [-7.102, -3.72, -11.622], [-7.461, -5.884, -10.297], [-7.797, -1.811, -10.279], [-3.707, -6.52, -10.214], [-7.786, -10.18, -10.098], [-3.97, -1.145, -10.092], [-3.732, -9.002, -10.016], [-9.484, -5.838, -8.946], [-5.602, -5.837, -8.882], [-5.79, -9.614, -8.882], [-2.02, -1.93, -8.92], [-5.877, -1.847, -8.831], [-9.582, -9.611, -8.695], [-1.957, -3.882, -7.575], [-5.716, -3.848, -7.553], [-1.893, -0.015, -7.517], [-5.778, -7.71, -7.468], [-9.505, -7.657, -7.433], [-9.713, -11.542, -7.386], [-7.642, -7.69, -6.06], [-7.688, -3.859, -6.196], [-3.812, -7.691, -6.143], [-3.835, -3.85, -6.137], [-3.848, 0.003, -6.146], [-0.06, -0.002, -6.059], [-7.693, -5.77, -4.76], [-7.693, -1.923, -4.76], [-3.846, -5.77, -4.76], [-3.846, -1.923, -4.76], [-7.693, -9.616, -4.76], [-3.846, -9.616, -4.76], [-5.77, -9.616, -3.4], [-5.77, -5.77, -3.4], [-9.616, -9.616, -3.4], [-1.923, -5.77, -3.4], [-1.923, -1.923, -3.4], [-5.77, -1.923, -3.4], [-5.77, -7.693, -2.04], [-5.77, -3.846, -2.04], [-9.616, -7.693, -2.04], [-1.923, -3.846, -2.04], [-1.923, 0.0, -2.04], [-5.77, 0.0, -2.04], [0.0, 0.0, -0.68], [-3.846, -7.693, -0.68], [-3.846, 0.0, -0.68], [-7.693, -7.693, -0.68], [-7.693, -3.846, -0.68], [-3.846, -3.846, -0.68], [-3.846, -9.616, 0.68], [-3.846, -5.77, 0.68], [-7.693, -9.616, 0.68], [-7.693, -5.77, 0.68], [-7.693, -1.923, 0.68], [-3.846, -1.923, 0.68], [-5.77, -1.923, 2.04], [-9.616, -9.616, 2.04], [-1.923, -1.923, 2.04], [-5.77, -9.616, 2.04], [-5.77, -5.77, 2.04], [-1.923, -5.77, 2.04], [-5.77, 0.0, 3.4], [-9.616, -7.693, 3.4], [-1.923, 0.0, 3.4], [-5.77, -7.693, 3.4], [-5.77, -3.846, 3.4], [-1.923, -3.846, 3.4], [-3.846, -3.846, 4.76], [-3.846, 0.0, 4.76], [-7.693, -3.846, 4.76], [0.0, 0.0, 4.76], [-3.846, -7.693, 4.76], [-7.693, -7.693, 4.76], [-3.841, -1.932, 6.132], [-7.722, -9.606, 6.155], [-7.692, -1.925, 6.187], [-3.922, -9.618, 6.065], [-3.837, -5.769, 6.13], [-7.637, -5.765, 6.07], [-9.536, -5.757, 7.393], [-9.743, -9.625, 7.414], [-5.776, -5.758, 7.504], [-5.766, -9.604, 7.516], [-5.721, -1.916, 7.547], [-1.963, -1.93, 7.56], [-9.628, -7.676, 8.709], [-9.723, -11.489, 8.849], [-5.882, -11.51, 8.914], [-1.778, -3.926, 8.862], [-5.813, -7.668, 8.907], [-5.671, -3.863, 8.927], [-3.767, -7.111, 10.092], [-7.816, -10.699, 10.118], [-7.828, -8.242, 10.103], [-3.699, -4.545, 10.168], [-0.123, 0.003, 10.262], [-7.549, -4.11, 10.332], [-7.891, -1.979, 11.578], [-5.197, -0.27, 11.787], [-2.56, -3.309, 11.828], [-5.9, -9.486, 12.149], [-3.942, -8.319, 12.127], [-6.401, -6.648, 12.144], [-5.242, -2.862, 12.704], [-2.596, -0.721, 12.72], [-8.603, -9.08, 12.791], [-3.027, -5.894, 12.892], [-11.287, -10.931, 13.031], [-8.041, -4.313, 13.128], [-7.741, -1.835, 13.984], [-4.963, -0.154, 13.959], [-2.795, -3.448, 13.984], [-5.568, -5.054, 14.075], [-8.345, -6.695, 14.084], [-5.996, -10.058, 14.119], [-3.28, -8.421, 14.102], [-6.333, -0.999, 14.825], [-1.432, -2.628, 14.857], [-7.423, -10.868, 14.851], [-4.176, -4.289, 14.849], [-9.641, -7.569, 14.903], [-6.937, -5.897, 14.914], [-4.626, -9.288, 14.978], [-3.891, -1.803, 15.769], [-7.159, -8.38, 15.752], [-4.468, -6.753, 15.763], [-9.888, -10.058, 15.811], [-1.134, -0.174, 15.825], [-6.624, -3.443, 15.834], [-1.725, -5.106, 15.858], [-9.656, -7.584, 16.808], [-4.681, -9.229, 16.816], [-7.441, -10.876, 16.783], [-1.416, -2.634, 16.778], [-6.344, -0.988, 16.774], [-4.158, -4.282, 16.8], [-6.903, -5.941, 16.802], [-3.329, -8.402, 17.731], [-6.076, -10.051, 17.71], [-4.968, -0.166, 17.693], [-2.788, -3.455, 17.71], [-7.725, -1.808, 17.7], [-5.528, -5.112, 17.713], [-8.274, -6.762, 17.717], [-11.294, -10.878, 18.675], [-2.5, -0.986, 18.674], [-5.25, -2.641, 18.665], [-3.057, -5.938, 18.691], [-8.004, -4.288, 18.672], [-5.796, -7.589, 18.673], [-8.541, -9.228, 18.658], [-3.331, -8.399, 19.647], [-6.073, -10.056, 19.65], [-4.977, -0.158, 19.62], [-2.784, -3.459, 19.633], [-7.73, -1.805, 19.632], [-5.532, -5.118, 19.634], [-8.273, -6.758, 19.627], [-4.695, -9.228, 20.558], [-7.442, -10.876, 20.561], [-6.338, -0.984, 20.545], [-4.17, -4.292, 20.548], [-1.415, -2.655, 20.546], [-6.909, -5.934, 20.539], [-9.638, -7.577, 20.539]]}}, {"contact_face": "(0001)", "contact_strains_percent": [-1.1, -4.8], "area_angstrom2": 44.4, "formula": "B30Si48Y20", "electron_barrier_eV": 0.57, "hole_barrier_eV": 0.55, "interface_energy_J_per_m2": 1.05, "k_mesh": [6, 4, 1], "largest_force_eV_per_angstrom": 0.1, "relaxation_settled": true, "thickest_mixed_layer_angstrom": 0.0, "contact_atoms": 50, "contact_atoms_over_3.6_angstrom_from_the_semiconductors": 40, "structure_from_the_learned_potential": {"lattice_angstrom": [[3.846, 3.846, 0.0], [-7.693, 3.846, 0.0], [-3.085, 1.124, 36.652]], "species": ["B", "B", "B", "B", "B", "B", "B", "B", "B", "B", "Y", "Y", "Y", "Y", "Y", "Si", "Si", "Si", "Si", "Si", "Si", "Si", "Si", "Si", "Si", "Si", "Si", "Si", "Si", "Si", "Si", "Si", "Si", "Si", "Si", "Si", "Si", "Si", "Si", "Si", "Si", "Si", "Si", "Si", "Si", "Si", "Si", "Si", "Si", "Si", "Si", "Si", "Si", "Si", "Si", "Si", "Si", "Si", "Si", "Si", "Si", "Si", "Si", "Y", "Y", "Y", "Y", "Y", "B", "B", "B", "B", "B", "B", "B", "B", "B", "B", "Y", "Y", "Y", "Y", "Y", "B", "B", "B", "B", "B", "B", "B", "B", "B", "B", "Y", "Y", "Y", "Y", "Y"], "cartesian_positions_angstrom": [[0.504, 2.017, -14.415], [-0.501, 5.666, -14.418], [-1.298, 2.538, -14.416], [-2.544, 1.299, -14.417], [1.807, 3.307, -14.413], [-1.802, 4.375, -14.412], [-4.1, 6.652, -14.384], [-3.589, 4.876, -14.383], [-6.687, 4.087, -14.38], [-4.848, 3.595, -14.38], [0.004, 3.843, -12.687], [-5.452, 5.386, -12.476], [-2.237, 6.14, -12.477], [-0.788, 0.713, -12.446], [-3.052, 3.126, -12.446], [-3.843, 5.785, -10.231], [-0.021, 5.132, -10.156], [0.027, 2.558, -10.154], [-1.921, 1.925, -8.881], [-1.932, 5.739, -8.862], [1.941, 1.963, -8.858], [-5.766, 3.851, -7.523], [-1.978, 3.833, -7.479], [1.979, 3.867, -7.476], [-3.873, 3.847, -6.112], [3.878, 3.847, -6.112], [0.0, 3.847, -6.15], [-3.846, 5.77, -4.76], [0.0, 1.923, -4.76], [0.0, 5.77, -4.76], [-1.923, 1.923, -3.4], [-1.923, 5.77, -3.4], [1.923, 1.923, -3.4], [-1.923, 3.846, -2.04], [-5.77, 3.846, -2.04], [1.923, 3.846, -2.04], [3.846, 3.846, -0.68], [0.0, 3.846, -0.68], [-3.846, 3.846, -0.68], [0.0, 1.923, 0.68], [0.0, 5.77, 0.68], [-3.846, 5.77, 0.68], [-1.923, 5.77, 2.04], [1.923, 1.923, 2.04], [-1.923, 1.923, 2.04], [-5.77, 3.846, 3.4], [1.923, 3.846, 3.4], [-1.923, 3.846, 3.4], [0.0, 3.846, 4.76], [-3.846, 3.846, 4.76], [0.0, 0.0, 4.76], [-0.004, 5.769, 6.15], [-3.88, 5.77, 6.111], [0.031, 1.922, 6.114], [-1.871, 1.936, 7.472], [-1.985, 5.748, 7.479], [-5.767, 5.767, 7.528], [1.939, 3.883, 8.862], [-5.783, 3.806, 8.863], [-1.93, 3.836, 8.879], [0.017, 4.46, 10.154], [-3.874, 3.19, 10.16], [0.0, 0.041, 10.237], [-0.801, 2.609, 12.457], [-3.068, 5.018, 12.462], [2.229, 3.43, 12.478], [-6.102, 4.179, 12.508], [-0.009, 5.736, 12.695], [0.994, 2.133, 14.386], [-4.861, 5.488, 14.389], [-0.268, 0.852, 14.39], [-3.604, 6.766, 14.394], [-2.051, 1.352, 14.416], [0.494, 3.908, 14.419], [-2.557, 3.191, 14.421], [-1.311, 4.43, 14.422], [-1.814, 6.265, 14.423], [-4.359, 3.71, 14.426], [-3.088, 4.972, 16.385], [-0.009, 5.734, 16.385], [2.298, 3.423, 16.373], [-6.165, 4.201, 16.372], [-0.778, 2.65, 16.382], [-2.567, 3.173, 18.328], [0.51, 3.94, 18.331], [-4.874, 5.482, 18.329], [-1.797, 6.252, 18.331], [-0.259, 0.863, 18.329], [-1.294, 4.446, 18.329], [-2.064, 1.37, 18.33], [-3.602, 6.758, 18.329], [-4.371, 3.678, 18.332], [1.014, 2.142, 18.33], [-3.085, 4.967, 20.28], [-0.007, 5.729, 20.282], [2.3, 3.433, 20.294], [-6.163, 4.206, 20.283], [-0.777, 2.654, 20.294]]}, "structure_relaxed_in_r2scan": {"lattice_angstrom": [[3.846, 3.846, 0.0], [-7.693, 3.846, 0.0], [-3.091, 1.127, 36.661]], "species": ["B", "B", "B", "B", "B", "B", "B", "B", "B", "B", "Y", "Y", "Y", "Y", "Y", "Si", "Si", "Si", "Si", "Si", "Si", "Si", "Si", "Si", "Si", "Si", "Si", "Si", "Si", "Si", "Si", "Si", "Si", "Si", "Si", "Si", "Si", "Si", "Si", "Si", "Si", "Si", "Si", "Si", "Si", "Si", "Si", "Si", "Si", "Si", "Si", "Si", "Si", "Si", "Si", "Si", "Si", "Si", "Si", "Si", "Si", "Si", "Si", "Y", "Y", "Y", "Y", "Y", "B", "B", "B", "B", "B", "B", "B", "B", "B", "B", "Y", "Y", "Y", "Y", "Y", "B", "B", "B", "B", "B", "B", "B", "B", "B", "B", "Y", "Y", "Y", "Y", "Y"], "cartesian_positions_angstrom": [[0.505, 2.021, -14.409], [-0.494, 5.666, -14.408], [-1.292, 2.537, -14.4], [-2.544, 1.302, -14.402], [1.808, 3.308, -14.4], [-1.798, 4.376, -14.4], [-4.096, 6.65, -14.388], [-3.588, 4.88, -14.387], [-6.678, 4.082, -14.381], [-4.852, 3.601, -14.38], [0.007, 3.843, -12.681], [-5.447, 5.39, -12.507], [-2.238, 6.141, -12.505], [-0.765, 0.709, -12.461], [-3.068, 3.13, -12.459], [-3.845, 5.772, -10.223], [-0.017, 5.112, -10.116], [0.016, 2.578, -10.115], [-1.924, 1.924, -8.861], [-1.944, 5.729, -8.852], [1.947, 1.963, -8.852], [-5.769, 3.847, -7.524], [-1.981, 3.832, -7.465], [1.98, 3.861, -7.466], [-3.882, 3.849, -6.108], [3.882, 3.844, -6.109], [-0.0, 3.847, -6.146], [-3.846, 5.77, -4.76], [0.0, 1.923, -4.76], [0.0, 5.77, -4.76], [-1.923, 1.923, -3.4], [-1.923, 5.77, -3.4], [1.923, 1.923, -3.4], [-1.923, 3.846, -2.04], [-5.77, 3.846, -2.04], [1.923, 3.846, -2.04], [3.846, 3.846, -0.68], [0.0, 3.846, -0.68], [-3.846, 3.846, -0.68], [0.0, 1.923, 0.68], [0.0, 5.77, 0.68], [-3.846, 5.77, 0.68], [-1.923, 5.77, 2.04], [1.923, 1.923, 2.04], [-1.923, 1.923, 2.04], [-5.77, 3.846, 3.4], [1.923, 3.846, 3.4], [-1.923, 3.846, 3.4], [0.0, 3.846, 4.76], [-3.846, 3.846, 4.76], [0.0, 0.0, 4.76], [-0.004, 5.768, 6.146], [-3.884, 5.771, 6.11], [0.033, 1.919, 6.108], [-1.87, 1.93, 7.463], [-1.985, 5.748, 7.47], [-5.773, 5.759, 7.525], [1.94, 3.877, 8.847], [-5.799, 3.797, 8.861], [-1.932, 3.834, 8.862], [0.012, 4.482, 10.115], [-3.868, 3.171, 10.119], [-0.014, -0.022, 10.225], [-0.78, 2.611, 12.462], [-3.081, 5.032, 12.464], [2.239, 3.445, 12.514], [-6.093, 4.197, 12.498], [-0.006, 5.742, 12.683], [1.003, 2.136, 14.383], [-4.864, 5.501, 14.382], [-0.259, 0.859, 14.39], [-3.598, 6.781, 14.388], [-2.05, 1.363, 14.403], [0.492, 3.92, 14.412], [-2.556, 3.201, 14.403], [-1.305, 4.436, 14.405], [-1.81, 6.277, 14.401], [-4.354, 3.718, 14.409], [-3.082, 4.979, 16.384], [-0.01, 5.74, 16.382], [2.298, 3.427, 16.375], [-6.158, 4.209, 16.378], [-0.777, 2.652, 16.386], [-2.572, 3.178, 18.327], [0.505, 3.945, 18.328], [-4.877, 5.492, 18.332], [-1.803, 6.262, 18.335], [-0.262, 0.869, 18.338], [-1.29, 4.446, 18.328], [-2.063, 1.371, 18.33], [-3.599, 6.764, 18.334], [-4.368, 3.684, 18.335], [1.015, 2.147, 18.325], [-3.083, 4.969, 20.281], [-0.01, 5.73, 20.278], [2.302, 3.436, 20.288], [-6.161, 4.21, 20.277], [-0.781, 2.654, 20.286]]}}], "notes_on_the_results": {"notes": ["the search could add or remove atoms at the chemical potentials given, as if from a reservoir, and the interface energy includes what that gained; had the two crystals been their only source, with pure elements left over, the same cells would give 1.72 J/m², or less if those elements reacted in turn"]}, "run_times": ["structure search with the learned potential PET-MAD, 2 runs (98 to 196 atoms): 1,020 to 1,275 s each on 16 vCPUs (AMD EPYC).", "r²SCAN relaxation in our DFT code, 2 runs (98 to 196 atoms): 69 to 174 s each on 16 vCPUs (AMD EPYC).", "r²SCAN single point in our DFT code (196 atoms): 279 s on 16 vCPUs (AMD EPYC).", "r²SCAN single point in our DFT code (98 atoms): 79 s on 16 vCPUs (AMD EPYC)."]}